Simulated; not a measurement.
{"formula": "CuGaTe4Cl4", "space_group": "P2_1/c", "property": "effective masses", "method": {"name": "r²SCAN+rVV10 without spin–orbit coupling or phonons, as the bare bands' conductivity masses, averaged over each edge's carriers at 300 K", "program": "The DFT code and BoltzTraP2 26.3.1", "known_error": "In our tests against HSE06 with spin–orbit coupling, r²SCAN's mean masses were 8% off for the electrons of 12 semiconductors and 13% off for the holes of nine, which were mostly too light."}, "notes": ["A carrier's mass is the harmonic mean over directions.", "The distance to the next band is the least at one k-point, among the states within 0.1 eV of the edge.", "Spin–orbit coupling on its heavy atoms can change the masses markedly.", "Values are capped at 50 mₑ. A heavier mass is only rough, and the interpolation's noise can make it far too light.", "Coordinates of k are in the reciprocal axes of the conventional cell.", "The remaining notes are on the crystal's structure and ground state.", "r²SCAN+rVV10 puts Cu's and Ag's filled d levels too high, so such a compound's gap is typically 1 to 2 eV too narrow, and can close."], "values": {"electron_mass_mₑ": 0.97, "electron_masses_by_direction_mₑ": {"along b": 0.34, "at 13° from the normal to the ab plane": 9.5, "at 13° from a": 14}, "electron_density_of_states_mass_mₑ": 4.6, "effective_density_of_conduction_states_at_300_K_per_cm3": 2.4e+20, "conduction_bottom_at": "near k = (0, 0.3, 0)", "distance_to_the_next_conduction_band_eV": 0.0, "hole_mass_mₑ": 0.72, "hole_masses_by_direction_mₑ": {"along b": 0.24, "at 3° from the normal to the ab plane": "over 50", "at 3° from a": "over 50"}, "hole_density_of_states_mass_mₑ": 3.3, "effective_density_of_valence_states_at_300_K_per_cm3": 1.5e+20, "valence_top_at": "zone-boundary point k = (0.5, 0, 0)", "distance_to_the_next_valence_band_eV": 0.0}, "structure": {"cell": {"a": 11.056, "b": 6.839, "c": 16.653, "beta": 112.78}, "sites": [["Cu", "4e", 0.0463, 0.2302, 0.3601], ["Ga", "4e", 0.3536, 0.2403, 0.0558], ["Te", "4e", 0.0214, 0.5882, 0.3913], ["Te", "4e", 0.1788, 0.1822, 0.2657], ["Te", "4e", 0.1807, 0.58, 0.2018], ["Te", "4e", 0.2347, 0.7432, 0.3602], ["Cl", "4e", 0.1666, 0.0829, 0.4998], ["Cl", "4e", 0.2891, 0.5469, 0.5808], ["Cl", "4e", 0.4305, 0.2428, 0.9542], ["Cl", "4e", 0.4844, 0.1273, 0.6754]], "relaxed_in": "r²SCAN+rVV10", "starting_structure": "a calculated one from the Materials Cloud three-dimensional crystals database, as copied in the data set Massive Atomic Diversity"}, "ground_state": {"method": "r²SCAN+rVV10", "program": "dft", "energy_above_hull_meV_per_atom": 0, "magnetic_order": "none"}, "notes_on_the_results": {"notes": ["Holes, whose edge lies at the zone-boundary point k = (0.5, 0, 0): 0.24 mₑ along b, 69 at 3° from the normal to the ab plane and 100 at 3° from a, with a harmonic mean of 0.72. Their density-of-states mass, with all bands and valleys, is 3.32 mₑ. At the edge's own wavevector, the next band lies 0.03 eV lower. Among the states within 0.1 eV of the edge, that vertical distance falls to zero."]}, "run_times": {"this_property": ["r²SCAN+rVV10 single point with band energies, 7 runs (40 atoms, 12 k-points): from 11 s (bands at 1 k-point) to 5.0 min (bands at 320 k-points) on 16 vCPUs, summing to 16 min.", "BoltzTraP2, band interpolation and Boltzmann transport (40 atoms, 8 bands, 634 irreducible k-points): 11 s on 4 vCPUs (AMD EPYC).", "Together these used 4.4 vCPU-hours."]}}